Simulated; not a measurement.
{"formula": "YRhZn", "space_group": "P-62m", "property": "plasma frequency and Fermi velocity", "method": {"name": "r²SCAN", "program": "The DFT code and BoltzTraP2 26.3.1", "known_error": "In our tests on 28 metals, its plasma frequencies missed the measured ones by 13% in the median and were mostly too high, most of all in the magnets Fe and FeSn, at 1.7 and 2.6 times the measured."}, "notes": ["BoltzTraP2 interpolated the bands from 126 irreducible k-points. The sums over the Fermi surface are at 300 K, without spin–orbit coupling. The plasma frequency is Drude's, unscreened. All electrons are taken to have one mean free path λ, which isn't calculated. Correlations that make electrons heavier are left out."], "caution": "The crystal's structure or ground state is in some doubt; see the notes after the results.", "values": {"plasma_frequency_eV": 3.71, "rms_fermi_velocity_1e5_m_per_s": 4.64, "resistivity_times_mean_free_path_1e-16_ohm_m2": 18.4, "lowest_plasma_frequency_eV": 3.67, "highest_plasma_frequency_eV": 3.8, "resistivity_times_mean_free_path_along_best_axis_1e-16_ohm_m2": 15.5, "resistivity_times_mean_free_path_along_worst_axis_1e-16_ohm_m2": 20.4}, "structure": {"cell": {"a": 7.076, "c": 3.888}, "sites": [["Y", "3f", 0.4079, 0, 0], ["Rh", "1a", 0, 0, 0], ["Rh", "2d", "1/3", "2/3", 0.5], ["Zn", "3g", 0.7554, 0, 0.5]], "relaxed_in": "r²SCAN", "starting_structure": "a calculated one from the Open Quantum Materials Database"}, "ground_state": {"method": "r²SCAN", "program": "dft", "energy_above_hull_meV_per_atom": 16, "magnetic_order": "none"}, "notes_on_the_results": {"notes": ["The plasma frequency is 3.67 eV in the ab plane and 3.80 along c, with a root mean square of 3.71. On their own k-mesh, these sums have 0.46 states per eV and atom at the Fermi level.", "The resistivity times λ is 20.4 × 10⁻¹⁶ Ω m² in the ab plane and 15.5 along c, with a harmonic mean of 18.4.", "The remaining notes are on the crystal's structure and ground state.", "The crystal lies 16 meV per atom above another structure of this formula, one from the Materials Project in space group Pnma."]}, "run_times": {"this_property": ["r²SCAN single point with band energies (9 atoms, 360 k-points, bands at 56 k-points): 43 s on 4 vCPUs (Intel Xeon).", "r²SCAN single point with band energies, 2 runs (9 atoms, 360 k-points): 16 s (bands at 320 k-points) and 20 s (bands at 126 k-points) on 16 vCPUs (Intel Xeon).", "BoltzTraP2, band interpolation and Boltzmann transport, 2 runs (9 atoms): 6 s (6 bands, 126 irreducible k-points) and 8 s (7 bands, 56 irreducible k-points) on 4 vCPUs (Intel Xeon).", "Together these used 13 vCPU-minutes."]}}